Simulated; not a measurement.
{"formula": "NbPd4In", "space_group": "C2/m", "property": "plasma frequency and Fermi velocity", "method": {"name": "r²SCAN", "program": "The DFT code and BoltzTraP2 26.3.1", "known_error": "In our tests on 28 metals, its plasma frequencies missed the measured ones by 13% in the median and were mostly too high, most of all in the magnets Fe and FeSn, at 1.7 and 2.6 times the measured."}, "notes": ["BoltzTraP2 interpolated the bands from 4302 irreducible k-points. The sums over the Fermi surface are at 300 K, without spin–orbit coupling. The plasma frequency is Drude's, unscreened. All electrons are taken to have one mean free path λ, which isn't calculated. Correlations that make electrons heavier are left out."], "values": {"plasma_frequency_eV": 4.38, "rms_fermi_velocity_1e5_m_per_s": 4.99, "resistivity_times_mean_free_path_1e-16_ohm_m2": 13.8, "lowest_plasma_frequency_eV": 3.52, "highest_plasma_frequency_eV": 5.16, "resistivity_times_mean_free_path_along_best_axis_1e-16_ohm_m2": 9.96, "resistivity_times_mean_free_path_along_worst_axis_1e-16_ohm_m2": 20.8}, "structure": {"cell": {"a": 9.405, "b": 2.947, "c": 7.589, "beta": 113.86}, "sites": [["Nb", "2a", 0, 0, 0], ["Pd", "4i", 0.3313, 0, 0.1627], ["Pd", "4i", 0.3383, 0, 0.6723], ["In", "2c", 0, 0, 0.5]], "relaxed_in": "r²SCAN", "starting_structure": "a calculated one from the Alexandria database"}, "ground_state": {"method": "r²SCAN", "program": "dft", "energy_above_hull_meV_per_atom": 61, "magnetic_order": "none"}, "notes_on_the_results": {"notes": ["The plasma frequency is 5.16 eV along b, 4.32 at 9° from c and 3.52 at 9° from the normal to the bc plane, with a root mean square of 4.38. On their own k-mesh, these sums have 0.47 states per eV and atom at the Fermi level.", "The resistivity times λ is 9.96 × 10⁻¹⁶ Ω m² along b, 14.4 at 11° from c and 20.8 at 11° from the normal to the bc plane, with a harmonic mean of 13.8."]}, "run_times": {"this_property": ["r²SCAN single point with band energies (6 atoms, 525 k-points, bands at 198 k-points): 18 s on 4 vCPUs (AMD EPYC).", "r²SCAN single point with band energies, 8 runs (6 atoms, 525 k-points): from 6 s (bands at 551 k-points) to 21 s (bands at 1,434 k-points) on 16 vCPUs (AMD EPYC), summing to 1.8 min.", "BoltzTraP2, band interpolation and Boltzmann transport, 3 runs (6 atoms, 5 bands): from 6 s (198 irreducible k-points) to 13 s (1,528 irreducible k-points) on 4 vCPUs (Intel Xeon), summing to 26 s.", "BoltzTraP2, band interpolation and Boltzmann transport (6 atoms, 5 bands, 4,302 irreducible k-points): 42 s on 32 vCPUs (AMD EPYC).", "Together these used 53 vCPU-minutes."]}}